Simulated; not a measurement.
{"formula": "Au8In2Sb", "space_group": "P-1", "property": "Mössbauer parameters", "of": {"nucleus": "121Sb"}, "method": {"name": "r²SCAN", "program": "dft", "known_error": "In our tests its isomer shifts missed 16 measured ones by 0.5 mm/s on average, and its quadrupole couplings missed 83 measured ones of various elements, three of them Sb's, by 10% in the median."}, "notes": ["The parameters are for atoms at rest. Velocities are for the γ ray of 37.13 keV. The coupling is eQVzz, for the ground level's tabulated quadrupole moment Q of −543 mb (Stone, IAEA, INDC(NDS)-0833, 2021).", "The isomer shift is against InSb, from the density at the nucleus by a straight line that is fitted to the measured shifts of 16 sites. In our tests that line put InSb itself at +0.47 mm/s, and not at zero. How well it ranks similar crystals hasn't been tested.", "Spin–orbit coupling is left out, which can move the gradients at and beside Au, In and Sb. In our tests it moved some heavy elements' by next to nothing, and Bi's in Bi₂Se₃ by over half."], "caution": "Some of these results are doubtful; see the notes after them.", "values": {"sites": {"Sb": {"isomer_shift_mm_per_s": -2.09, "quadrupole_coupling_mm_per_s": 4.29, "Vzz_1e21_V_per_m2": -9.79, "asymmetry": 0.59, "Vzz_axis": "at 31° to its shortest bond (to Au)"}}}, "structure": {"cell": {"a": 4.799, "b": 6.201, "c": 9.431, "alpha": 122.68, "beta": 74.97, "gamma": 104.92}, "sites": [["Au", "2i", 0.1088, 0.5787, 0.1701], ["Au", "2i", 0.199, 0.1395, 0.3682], ["Au", "2i", 0.3348, 0.1456, 0.7565], ["Au", "2i", 0.447, 0.7066, 0.8983], ["In", "2i", 0.3218, 0.6526, 0.4548], ["Sb", "1a", 0, 0, 0]], "relaxed_in": "r²SCAN", "starting_structure": "a calculated one from the Alexandria database"}, "ground_state": {"method": "r²SCAN", "program": "dft", "energy_above_hull_meV_per_atom": 52, "magnetic_order": "none"}, "notes_on_the_results": {"notes": ["At Sb, a coarser mesh of k-points changes the quadrupole coupling by 0.27 mm/s.", "By Löwdin's projections, Sb's valence shell holds 1.84 s and 3.54 p electrons, of which the p orbital along the axis of Vzz holds 1.23 electrons, and the two across it 1.15 each on average. These counts move charge from anions to cations, so they compare only between sites with like neighbours, and to about 0.03 electron. In our tests an imbalance of under 0.2 electron followed the gradient poorly. In a few test crystals an s electron was worth about −19 mm/s of shift, and a p electron +1.", "The remaining notes are on the crystal's structure and ground state.", "The crystal's relaxation moved far from the starting structure."]}, "run_times": {"this_property": ["r²SCAN single point with electric field gradients, 2 runs (11 atoms): 21 s (432 k-points) and 27 s (910 k-points) on 16 vCPUs (AMD EPYC).", "r²SCAN single point (11 atoms, 420 k-points): 22 s on 16 vCPUs (AMD EPYC).", "Together these used 19 vCPU-minutes."]}}